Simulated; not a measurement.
{"molecule": "SiMe2Cl2", "what": "The cross section and rate for the ionisation of dichlorodimethylsilane by electrons, with its polarisability, in the gas", "formula": "C2H6Cl2Si", "ligands": {"Me": "methyl"}, "about": "Each species is calculated as one molecule in vacuum, in its lowest form found. Molecules are chosen to fill series, and some have never been made.", "series": ["The ions of MMe2Cl2, in the gas", "The ions of SiCl2X2, in the gas", "The ions of SiMe2X2, in the gas", "The ions of SiMeₙCl2, in the gas", "The ions of SiMe₄₋ₙClₙ, in the gas", "The ions of SiMe2Clₙ, in the gas"], "method": {"structure": "The lowest form found of the neutral, a singlet, from starts that the learned potential OrbMol-v2 proposed. It was relaxed in ωB97X-D3(BJ), in PySCF.", "cross_section": "The binary-encounter-Bethe (BEB) model of Kim and Rudd (Phys. Rev. A 50, 3954), a formula with no fitted constant, on the binding and kinetic energies of Hartree–Fock orbitals from PySCF 2.15.1. Those are in def2-TZVP. The level with the largest share (96%) of the orbital that ωB97X-D3(BJ)'s ion lacks is moved to ωB97M-V's vertical ionisation energy, as is any that lies above that, and the others keep Hartree–Fock's energies, which are often too deep. The rates depend strongly on those levels, so they're rougher than the peak. It's the total over all the ions that a collision gives, but leaves out excitation followed by autoionisation. Orbitals of like energies are listed together. Atoms beyond Ne have that basis uncontracted, and SBKJC core potentials, after Huo and Kim (Chem. Phys. Lett. 319, 576). Ionisation from those cores is left out.", "on_G₀W₀'s_levels": "The same sum, on ωB97X-D3(BJ)'s orbitals in that basis, with their binding energies from PySCF's G₀W₀ (density-fitted, by analytic continuation), and with no level moved. Each estimates a band of the photoelectron spectrum, without spin–orbit coupling, though beyond about 20 eV a real band often breaks up into satellites. Levels that DFT puts deeper than 40 eV only keep DFT's energies, and are marked so. A level's make-up is Löwdin's, in the free atoms' orbitals.", "dipole_and_polarisability": "ωB97M-V without its VV10 term, in PySCF, with all electrons in x2c-TZVPPall and diffuse functions. The polarisability is the electronic part alone, from the dipole in small static fields."}, "checks_against_measurements": ["On 13 measured peak cross sections of main-group molecules (etchants, CO2 and halides of Si, Ga, Ge and Sn), BEB on Hartree–Fock's levels is off by a mean of 1.54 Å² (20.6%), and it misses the limits that were set beforehand (20% in values, 50% in their differences, and 85% of those with the right sign). Its mean signed error is -9.8%, and its largest is 3.71 Å². Its differences between related molecules are 38% off, and 10 of the 11 that are clearly not zero have the right sign. On those 13, BEB on G₀W₀'s levels is off by 22.7%, and misses the limits too. On 7 more (alcohols, oxides of nitrogen and C2H2), which are too few to judge, the two are off by 12.5% and 20.6%, or 16.1% and 19.5% with a rough value for SiMe4.", "The rates, and the cross sections away from the peak, aren't checked.", "On 240 measured photoelectron bands up to 20 eV, of 50 small closed-shell molecules with no metal (matched in order), G₀W₀ is off by a mean of 0.24 eV (1.6%) and at most 1.0 eV, which passes the limit of 3% that was set beforehand. On 58 measured first bands of closed shells, many with heavy atoms, G₀W₀ is off by a mean of 0.15 eV (1.3%) and at most 0.5 eV, which passes the limit of 3% that was set beforehand. Radicals' aren't checked.", "On 16 measured polarisabilities (of hydrides, halides, three metallocenes and OsO4), ωB97M-V is off by a mean of 0.31 Å³ (3.6%), which passes the limit of 6% that was set beforehand, as do its trends. It had no case like this one, so this counts as unchecked."], "vertical_ionisation_energy_eV": {"ωB97M-V": 10.84, "PBE0-D3(BJ)": 10.5, "r²SCAN-D4": 10.26, "B2GP-PLYP-D3(BJ)": 10.8, "CCSD(T)": 11.03}, "Hartree–Fock_orbitals_[binding_eV,kinetic_eV,electrons]": [[11.8, 28.1, 2, "moved to the ionisation energy"], [12.3, 24.5, 2], [12.7, 24.5, 4], [13.9, 24.3, 2], [14.2, 23.9, 4], [15.6, 25.1, 4], [16.1, 23.4, 4], [18.3, 19.3, 2], [25.9, 33.2, 2], [26.5, 30.3, 2], [29.5, 14.8, 2], [30.3, 13.2, 2], [305.4, 435.8, 4]], "BEB_cross_section_Å²": {"12 eV": 0.136, "15 eV": 1.32, "20 eV": 4.77, "30 eV": 9.7, "50 eV": 13.7, "70 eV": 14.5, "100 eV": 14.0, "200 eV": 10.9, "500 eV": 6.24, "1000 eV": 3.75}, "its_peak": {"eV": 72, "Å²": 14.5}, "BEB_rate_coefficient_for_Maxwellian_electrons_m³_per_s": {"kT = 2 eV": {"value": 1.9e-16, "with_the_methods'_highest_and_lowest_ionisation_energies": [1.8e-16, 2.2e-16]}, "kT = 3 eV": {"value": 2e-15, "with_the_methods'_highest_and_lowest_ionisation_energies": [2e-15, 2.2e-15]}, "kT = 5 eV": {"value": 1.6e-14, "with_the_methods'_highest_and_lowest_ionisation_energies": [1.6e-14, 1.7e-14]}, "kT = 10 eV": {"value": 9.4e-14, "with_the_methods'_highest_and_lowest_ionisation_energies": [9.3e-14, 9.6e-14]}}, "on_G₀W₀'s_levels": {"G₀W₀_levels_[binding_eV,kinetic_eV,electrons,make-up]": [[11.2, 28.7, 2, "50% Cl 3p, 39% C 2p"], [11.6, 24.8, 2, "98% Cl 3p"], [12.0, 24.8, 4, "86% Cl 3p"], [13.0, 24.8, 2, "36% Cl 3p, 36% C 2p"], [13.5, 24.2, 4, "60% Cl 3p"], [14.7, 25.3, 4, "56% C 2p, 33% H 1s"], [15.2, 23.4, 4, "50% C 2p, 27% H 1s"], [17.0, 19.6, 2, "36% Cl 3p, 23% C 2p"], [22.9, 34.1, 2, "52% C 2s, 36% H 1s"], [23.3, 30.6, 2, "47% C 2s, 31% H 1s"], [25.0, 14.9, 2, "86% Cl 3s"], [25.7, 13.2, 2, "73% Cl 3s"], [279.4, 435.4, 4, "99% C 1s", "DFT's"]], "BEB_cross_section_Å²": {"12 eV": 0.129, "15 eV": 1.78, "20 eV": 5.76, "30 eV": 11.2, "50 eV": 15.4, "70 eV": 16.0, "100 eV": 15.3, "200 eV": 11.8, "500 eV": 6.74, "1000 eV": 4.03}, "its_peak": {"eV": 69, "Å²": 16.0}, "BEB_rate_coefficient_for_Maxwellian_electrons_m³_per_s": {"kT = 2 eV": 2.4e-16, "kT = 3 eV": 2.5e-15, "kT = 5 eV": 1.9e-14, "kT = 10 eV": 1.1e-13}, "agreement": "Its first level, at 11.17 eV, is 3% above ωB97M-V's vertical ionisation energy. Its peak is 11% above that on Hartree–Fock's levels, and its rate at kT = 3 eV is 25% above theirs."}, "in_ωB97M-V": {"dipole_moment_D": 2.34, "mean_polarisability_Å³": 11.5}, "atoms_in_ωB97X-D3(BJ)_Å": "Si 0.000 0.000 0.000; C 0.774 -0.040 -1.680; H 0.044 -0.363 -2.426; H 1.139 0.954 -1.953; H 1.616 -0.735 -1.695; C -1.444 1.148 0.152; H -1.138 2.173 -0.072; H -1.848 1.120 1.166; H -2.234 0.856 -0.545; Cl 1.428 0.556 1.368; Cl -0.616 -1.899 0.485", "run_times": ["ωB97X-D3(BJ) relaxations of a neutral species, with its vibrations, and its single points in four functionals and with spin–orbit coupling, and its ions at that structure, its Hartree–Fock orbitals and its dipole in small fields, in PySCF (11 atoms): 967 s on 4 vCPUs (AMD EPYC).", "ωB97X-D3(BJ) single points of a neutral and its cation, with the neutral's Hartree–Fock orbitals and G0W0 levels, in PySCF (11 atoms): 71 s on 4 vCPUs (Intel Xeon)."]}